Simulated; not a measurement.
{"formula": "Mg2Ga2Se3S2", "space_group": "P-3m1", "property": "band gap under pressure", "method": {"name": "r²SCAN+rVV10, from cells of slightly less and more volume with the shape and atoms relaxed, at 0 K", "program": "dft", "known_error": "In our tests of r²SCAN on nine mostly stiff crystals without moments, the gap's dE/d ln V was on average 1.0 eV from the measured one and its dE/dP 7 meV per GPa, though a soft crystal's error per GPa can be many times that."}, "notes": ["Its molecules, chains or layers are only weakly bound to one another, so the modulus, and any slope per GPa, is rough.", "The remaining notes are on the crystal's structure and ground state.", "The gap in r²SCAN+rVV10 is typically 20 to 30% too narrow, by our tests."], "structure": {"cell": {"a": 3.82, "c": 15.666}, "sites": [["Mg", "2d", "1/3", "2/3", 0.1025], ["Ga", "2d", "1/3", "2/3", 0.6757], ["Se", "1a", 0, 0, 0], ["Se", "2d", "1/3", "2/3", 0.3948], ["S", "2d", "1/3", "2/3", 0.8153]], "relaxed_in": "r²SCAN+rVV10", "starting_structure": "a calculated one, made by putting other elements into a structure from the Materials Project or the Crystallography Open Database and relaxing it with the learned potential PET-OMat"}, "values": {"gap_slope_with_pressure_meV_per_GPa": 73.0, "gap_slope_with_log_volume_eV": -2.84, "least_direct_gap_slope_with_log_volume_eV": -2.84, "hydrostatic_bulk_modulus_GPa": 38.8}, "ground_state": {"method": "r²SCAN+rVV10", "program": "dft", "energy_above_hull_meV_per_atom": 4, "band_gap_eV": 1.17, "magnetic_order": "none"}, "notes_on_the_results": {"notes": ["With 2% less and more volume (steps of 0.02 in ln V), and the shape and atoms relaxed, the pressure changes by +0.88 and −0.67 GPa, which is a bulk modulus of 38.8 GPa. Each 1% of volume changes a by 0.21% and c by 0.58%.", "The r²SCAN+rVV10 gap changes by +63 meV when squeezed and by −50 meV when stretched, so dE/d ln V is −2.84 eV and dE/dP is 73.0 meV per GPa.", "The gap stays direct, so the least direct gap has nearly the same slope."]}, "run_times": {"this_property": ["r²SCAN+rVV10 relaxation in a fixed cell, 7 runs (9 atoms, 225 k-points): from 10 s (3 steps) to 20 s (4 steps) on 16 vCPUs (AMD EPYC), summing to 1.7 min.", "r²SCAN+rVV10 single point with band energies, 3 runs (9 atoms, 72 k-points, bands at 33 k-points): 12 s each on 4 vCPUs (AMD EPYC), summing to 36 s.", "Together these used 30 vCPU-minutes."]}}